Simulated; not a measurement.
{"formula": "Sr2GaSbO6", "space_group": "I4/m", "property": "point defect", "of": {"defect": "Sb on Ga's site"}, "method": {"name": "r²SCAN supercell at one k-point, searched from several starting structures in PBEsol, relaxed in VASP, given its energies by single points in our DFT code, corrected for its size, and set against HSE06's band edges", "program": "VASP 6.6.1 for the supercells' structures, with our DFT code for their energies, our DFT code for the band edges and the permittivity, and pydefect 0.10.1 for the correction", "known_error": "This sort of defect wasn't checked systematically, but donors' levels deeper than 0.1 eV were 0.4 eV from measured ones on average, and anion vacancies' 0.6 eV; formation energies were 0.5 eV off for Schottky and Frenkel pairs, nearly all in halides, and a like calculation of neutral oxygen vacancies was 0.8 eV off. All those tests but the oxygen vacancies' had VASP's energies for the supercells, and not our DFT code's. The cells weren't relaxed again in our DFT code, which would usually change the energies only slightly."}, "notes": ["Charges from +2 to 0 were calculated, in a supercell of 60 atoms whose images lie 9.6 Å apart. There, at one mean-value k-point, away from Γ, VASP relaxed eight defect structures with PBEsol, and then, with r²SCAN, the best at each charge that the defect held. A relaxation stops, often at its first step in the second functional, once it is predicted to gain under 4 meV more in the first or 8 meV in the second, and that gain is counted. One that runs out of steps may have up to 50 meV left. The size correction (after Kumagai and Oba) uses a static permittivity of 17.3 to 17.6 by axis.", "The remaining notes are on the crystal's structure and ground state.", "The gap in r²SCAN is typically 20 to 30% too narrow, by our tests."], "caution": "Some of these results are doubtful; see the notes after them.", "structure": {"cell": {"a": 5.535, "c": 7.961}, "sites": [["Sr", "4d", 0, 0.5, 0.25], ["Ga", "2a", 0, 0, 0], ["Sb", "2b", 0, 0, 0.5], ["O", "4e", 0, 0, 0.2513], ["O", "8h", 0.2151, 0.2847, 0]], "relaxed_in": "r²SCAN", "starting_structure": "a calculated one from the Materials Project"}, "values": {"host_band_gap_eV": 3.23, "stable_charges": [2, 1, 0], "further_charges_may_be_stable": true, "transition_levels": [{"charges": "+2/+1", "above_valence_band_eV": 3.18, "below_conduction_band_eV": 0.05, "kind": "shallow donor"}, {"charges": "+1/0", "above_valence_band_eV": 3.22, "below_conduction_band_eV": 0.01, "kind": "shallow donor"}], "formation_energy_with_fermi_level_at_valence_band_top_eV": {"+2": -4.56, "+1": -1.38, "0": 1.84}, "formation_energy_with_fermi_level_in_mid_gap_eV": -1.33, "growth_for_these_energies": {"favours_the_defect": "most", "chemical_potentials_from_elements_at_0_K_eV": {"Sb": -0.23, "Ga": -1.69}, "in_equilibrium_with": ["solid Sr₂Sb₂O₇ from the Materials Project", "solid Sr₂Sb₂O₅ (structure by analogy)"]}, "opposite_growth": {"chemical_potentials_from_elements_at_0_K_eV": {"Sb": -4.12, "Ga": -3.95}, "in_equilibrium_with": ["O₂ gas at 1000 K and 1 bar", "solid Sr₃Ga₄O₉ from the Materials Project", "solid Sr₆Sb₂O₁₁ (structure by analogy)"], "adds_to_formation_energy_eV": 1.63}}, "ground_state": {"method": "r²SCAN", "program": "our DFT code", "energy_above_hull_meV_per_atom": 0, "magnetic_order": "none"}, "notes_on_the_results": {"notes": ["Aligned by the mean electrostatic potential, HSE06's valence-band top lies 0.84 eV below r²SCAN's, and its conduction-band bottom 0.22 eV above r²SCAN's, whose gap is 2.18 eV with the supercell's settings. These values leave out spin–orbit coupling, which hardly changes the ground state's gap. Unless it is said below, a deep level stays put while those edges move, so its depth changes by that edge's shift.", "The formation energies and levels are from single points in our DFT code with r²SCAN, at the same k-point, on the structures that VASP relaxed: the perfect cell's and the defect's at charges of +2, +1 and 0. The elements' energies are our DFT code's too, as the chemical potentials are. The structures, the spins, the orbitals that decide which states count and the band masses are VASP's. So are r²SCAN's own gap and band edges above.", "The level (+2/+1) is shallow: no deeper state of its electron was found by a search that began in PBEsol, and a hydrogen-like model with a calculated band mass of 0.3 free-electron masses binds it by roughly 0.053 eV. The level (+1/0) is shallow: no deeper state of its electron was found by a search that began in PBEsol, and a hydrogen-like model with a calculated band mass of 0.3 free-electron masses binds it by roughly 0.013 eV.", "At a charge of +2, it has 6 O at 1.96 Å, where Ga had 6 O at 1.98 to 2.00 Å.", "No run was made at a negative charge, since the search stops where PBEsol shows no level of the defect's own for more electrons, so such a state isn't ruled out.", "O₂ is taken as no richer than at 1000 K and 1 bar, and all else is at 0 K. With the Fermi level less than 2.28 eV above the valence-band top its energy is below zero, so it would form until it had pushed the Fermi level back.", "Only the nearest neighbours are listed, so longer bonds may be left out. HSE06 often makes so wide a gap too narrow, by a few tenths of an eV or, in the widest, by over 2 eV, so levels may lie further from one edge or both than is given, and one just inside the true gap may be missed. The edges' error also passes into the formation energies of charged states, and of those with a shallow or localised carrier."]}, "run_times": {"this_property": ["Our DFT code, HSE06 single point with band energies (10 atoms, 4×4×4 k-mesh, bands at 2 k-points): 12 s on 16 vCPUs (AMD EPYC).", "Our DFT code, r²SCAN single point with band energies (10 atoms, 6×6×6 k-mesh, bands at 4 k-points): 12 s on 4 vCPUs (Intel Xeon Platinum 8259CL).", "Our DFT code, r²SCAN DFPT Γ-point phonons, permittivity and Born charges with their ground state (10 atoms, 5×5×5 k-mesh, further k-points of its own for the field's response): 45 s on 4 vCPUs (AMD EPYC 9R45).", "pydefect, finite-size charge corrections, 6 runs: 2 to 4 s each on 4 vCPUs (AMD EPYC), summing to 18 s.", "Our DFT code, r²SCAN single point, 4 runs (60 atoms, 1 k-point): from 25 s to 63 s (spin-polarised, charged cell) on 4 vCPUs (Intel Xeon), summing to 2.6 min.", "Its runs, timed or not, include those on the perfect crystal, and any on an element, but not those behind its hull of competing phases."]}}